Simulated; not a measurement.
{"formula": "NaBr·2H2O", "space_group": "P2_1/c", "property": "orbital make-up of the electronic states", "method": {"name": "r²SCAN+rVV10, with Löwdin's projections of the states", "program": "our DFT code", "known_error": "In our tests on 61 crystals, our DFT code and VASP agreed within 0.05 eV on a centre and 1 point on a share nine times in ten, but another choice of orbitals often changes a share by 10 to 60% of itself, and typically moves a centre by 0.1 eV, or by 0.3 for an early metal's d and 0.7 for a metal's p."}, "notes": ["Our DFT code projects the states on free atoms' orbitals, made orthogonal by Löwdin's method, and our own script averages over energy, so counts and shares are approximate.", "A shell's centre is the mean energy of the middle 80% of its filled states, over all its element's atoms, and its marks are the means around their 10% and 90% points. Its count includes its share of the bonds, so a formally empty shell has one too.", "What a shell has below the lowest energy that is counted, as in the 2s bands of N, O and F, is left out, so its count can be short.", "Energies are from the valence-band top, and states are counted down to −12 eV. A shell may have gaps between its marks, so its centre is a mean and needn't be a level. Weight in a distant band can pull a mark far out, and the centre too.", "The shares of the highest filled and the lowest empty state are means over any states that are degenerate with them. Those within 0.3 eV can differ, since a flatter band nearby can outweigh that state.", "These states are calculated without spin–orbit coupling, which would split Br 4p.", "The remaining notes are on the crystal's structure and ground state.", "The gap in r²SCAN+rVV10 is typically 20 to 30% too narrow, by our tests."], "caution": "Some of these results are doubtful; see the notes after them.", "structure": {"cell": {"a": 6.553, "b": 10.271, "c": 6.637, "beta": 115.31}, "sites": [["Na", "4e", 0.0099, 0.1674, 0.4533], ["O", "4e", 0.2073, 0.6851, 0.8303], ["O", "4e", 0.2211, 0.0115, 0.7234], ["H", "4e", 0.2183, 0.5969, 0.7807], ["H", "4e", 0.2434, 0.0405, 0.8714], ["H", "4e", 0.3609, 0.7036, 0.9373], ["H", "4e", 0.3707, 0.5135, 0.2392], ["Br", "4e", 0.2948, 0.1195, 0.2182]], "relaxed_in": "r²SCAN+rVV10", "starting_structure": "a calculated one from the Materials Project"}, "values": {"filled_shells": {"O 2p": {"electrons_per_atom": 5.0, "centre_eV": -3.74, "lower_mark_eV": -7.1, "upper_mark_eV": -1.3}, "H 1s": {"electrons_per_atom": 0.4, "centre_eV": -6.55, "lower_mark_eV": -7.2, "upper_mark_eV": -3.2}, "Br 4p": {"electrons_per_atom": 5.7, "centre_eV": -0.39, "lower_mark_eV": -1.1, "upper_mark_eV": -0.1}}, "shares_within_0.3_eV_of_the_valence_band_top_percent": {"Br 4p": 92, "O 2p": 6, "H 1s": 1, "the rest": 1}, "shares_within_0.3_eV_of_the_conduction_band_bottom_percent": {"H 1s": 26, "O 2p": 2, "Br 4p": 1, "the rest": 71}, "shares_of_the_highest_filled_state_percent": {"Br 4p": 94, "O 2p": 5, "H 1s": 1}, "shares_of_the_lowest_empty_state_percent": {"H 1s": 24, "O 2p": 1, "the rest": 74}}, "ground_state": {"method": "r²SCAN+rVV10", "program": "our DFT code", "energy_above_hull_meV_per_atom": 0, "magnetic_order": "none"}, "notes_on_the_results": {"notes": ["The rest of the states lies in shells that aren't named, such as most elements' outer s, or in no orbital, as between the atoms. At the conduction-band bottom it is so large that the named shells are a poor description. Most metals' empty p shells aren't projected on, so their neighbours' counts and shares take in part of that weight."]}, "run_times": {"this_property": ["Our DFT code, r²SCAN+rVV10 single point with density of states (32 atoms, 75 k-points, 600-point k-mesh for the density of states): 47 s on 16 vCPUs (AMD EPYC)."]}}